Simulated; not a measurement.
{"formula": "LaHfF7", "space_group": "P2_1", "property": "dielectric response", "method": {"name": "r²SCAN perturbation theory, at 0 K", "program": "dft", "known_error": "In our tests against measurements, in r²SCAN, electronic permittivities under 5, in transition metals' compounds, were typically 10% off (4 crystals), and static ones under 20 were 4% off (85, mostly measured at room temperature)."}, "notes": ["The indices and the reflectance, at normal incidence, hold well below the gap and above the vibrations, and the polarisability is by Clausius and Mossotti's relation. A single permittivity is a mean over directions, and the single index and the reflectance follow from the mean electronic permittivity. The principal indices are listed lowest first, and the birefringence is their spread.", "Tensors have x along a and y in the plane of a and b, and a Born tensor is that of the atom at its site's listed position, with a row for each direction of the field. An element's sites are numbered in the structure's order.", "The listed frequencies are harmonic, at Γ and transverse, with each degenerate set given once. Stability away from Γ wasn't calculated.", "The static permittivity is for a cell that keeps its shape, so it leaves out any part from a piezoelectric strain.", "The values leave out spin–orbit coupling.", "The remaining notes are on the crystal's structure and ground state.", "The gap of a halide in r²SCAN is typically 25 to 35% too narrow, by our tests."], "structure": {"cell": {"a": 6.344, "b": 5.887, "c": 8.525, "beta": 102.42}, "sites": [["La", "2a", 0.159, 0, 0.1879], ["Hf", "2a", 0.3097, 0.0101, 0.7233], ["F", "2a", 0.0704, 0.7851, 0.7126], ["F", "2a", 0.063, 0.6757, 0.0294], ["F", "2a", 0.1035, 0.2719, 0.7071], ["F", "2a", 0.2638, 0.0006, 0.4841], ["F", "2a", 0.3539, 0.0195, 0.9629], ["F", "2a", 0.4584, 0.7428, 0.2702], ["F", "2a", 0.459, 0.2719, 0.257]], "relaxed_in": "r²SCAN", "starting_structure": "a calculated one from the Materials Project"}, "values": {"static_permittivity": 7.68, "electronic_permittivity": 2.19, "ionic_permittivity": 5.5, "refractive_index": 1.48, "principal_refractive_indices": [1.476, 1.477, 1.485], "birefringence": 0.009, "reflectance_below_the_gap": 0.037, "electronic_polarisability_Å3_per_formula_unit": 10.5, "static_permittivity_tensor": [[7.73, 0, -0.52], [0, 8.04, 0], [-0.52, 0, 7.29]], "electronic_permittivity_tensor": [[2.18, 0, 0], [0, 2.18, 0], [0, 0, 2.2]], "born_charges_e": [{"site": "La", "mean": 4.19, "tensor": [[4.08, -0.06, 0.07], [-0.12, 4.18, -0.07], [0.02, 0.1, 4.31]]}, {"site": "Hf", "mean": 4.73, "tensor": [[4.8, -0.03, -0.13], [0.04, 4.65, -0.01], [-0.07, 0.04, 4.73]]}, {"site": "F1", "mean": -1.25, "tensor": [[-1.56, -0.88, 0.13], [-0.94, -1.47, 0.1], [0.14, 0.12, -0.71]]}, {"site": "F2", "mean": -1.28, "tensor": [[-0.87, -0.35, -0.35], [-0.36, -1.52, -0.79], [-0.31, -0.7, -1.46]]}, {"site": "F3", "mean": -1.26, "tensor": [[-1.52, 0.91, 0.15], [0.89, -1.54, -0.09], [0.16, -0.1, -0.72]]}, {"site": "F4", "mean": -1.33, "tensor": [[-0.65, 0.01, 0.07], [0, -0.62, -0.05], [0.05, -0.04, -2.72]]}, {"site": "F5", "mean": -1.2, "tensor": [[-0.9, -0.01, 0.46], [-0.01, -0.64, 0], [0.41, -0.02, -2.06]]}, {"site": "F6", "mean": -1.31, "tensor": [[-1.74, 1.01, -0.2], [0.98, -1.51, 0.17], [-0.2, 0.18, -0.69]]}, {"site": "F7", "mean": -1.29, "tensor": [[-1.65, -0.95, -0.2], [-0.99, -1.53, -0.19], [-0.2, -0.19, -0.69]]}], "infrared_active_frequencies_cm-1": [34, 37, 50, 57, 70, 70, 89, 101, 114, 120, 125, 128, 129, 129, 138, 140, 141, 147, 149, 152, 158, 170, 178, 186, 192, 201, 206, 220, 223, 226, 235, 245, 248, 254, 262, 268, 273, 341, 397, 448, 448, 459, 462, 465, 470, 479, 485, 489, 574, 617, 632], "permittivity_that_each_adds": [0.05, 0.06, 0.0, 0.02, 0.0, 0.0, 0.07, 0.07, 0.07, 0.04, 0.02, 0.02, 0.27, 0.04, 0.24, 0.39, 0.25, 0.29, 0.11, 0.09, 1.02, 0.18, 0.32, 0.08, 0.21, 0.02, 0.11, 0.02, 0.02, 0.01, 0.0, 0.0, 0.01, 0.01, 0.0, 0.02, 0.01, 0.13, 0.12, 0.29, 0.11, 0.24, 0.07, 0.35, 0.0, 0.0, 0.0, 0.0, 0.0, 0.0, 0.0], "other_optical_frequencies_cm-1": [], "highest_polar_longitudinal_frequency_cm-1": 632}, "ground_state": {"method": "r²SCAN", "program": "dft", "energy_above_hull_meV_per_atom": 27, "magnetic_order": "none"}, "notes_on_the_results": {"notes": ["Of the 5.50 that the ions add to the mean permittivity, 1.02 comes from the vibration at 158 cm⁻¹ (kinetic energy 67% F and 33% La). The lowest vibration that adds 0.1 or more is at 129 cm⁻¹ (70% F and 23% La), and adds 0.27. The polar vibrations' mean frequency, weighted by what each adds and taken over inverse squares, is 149 cm⁻¹. That leaves out those under 37 cm⁻¹, which together add only 0.05.", "The lowest optical vibration's kinetic energy is 94% F, and the highest one's 100% F."]}, "run_times": {"this_property": ["r²SCAN DFPT Γ-point phonons, permittivity and Born charges with their ground state (18 atoms, 36 k-points, further k-points of its own for the field's response): 44 s on 16 vCPUs (AMD EPYC)."]}}